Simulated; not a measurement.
{"material": "amorphous Al₅₉Si₄₁ oxide", "nominal_atomic_percent": {"Al": 21.81, "O": 63.03, "Si": 15.16}, "how_its_cells_were_made": "The learned potential PET-MAD-S 1.6 cooled 6 melts of about 100 atoms (starting temperature 3800 to 4400 K) at 83 to 97 K/ps, with its pressure corrected to DFT's, to 45% of their starting temperature, and then to 300 K in a few ps. VASP, in r²SCAN+rVV10 without spin, then relaxed each glass's atoms and volume at 0 K. Springs kept the hot anions from pairing. So fast a quench leaves more disorder than a real glass has, and the composition may really crystallise or unmix.", "cell": "Number 3 of 6. One cell's values scatter about the glass's.", "atoms_in_the_cell": {"Al": 22, "O": 65, "Si": 16}, "structure": {"method": "A learned potential's quench, last relaxed in r²SCAN+rVV10 by our DFT code.", "cubic_cell_side_angstrom": 10.755, "positions_angstrom": {"Al": [[9.9, 4.78, 1.12], [7.84, 7.0, 8.12], [5.33, 1.19, 0.18], [1.67, 3.56, 1.31], [9.47, 8.75, 9.1], [0.1, 5.88, 8.94], [8.34, 10.49, 1.85], [8.07, 1.2, 9.53], [4.72, 5.85, 1.75], [3.83, 6.42, 5.16], [5.26, 4.99, 7.25], [1.25, 1.77, 8.3], [1.86, 8.1, 5.85], [10.21, 9.31, 4.17], [1.65, 0.31, 5.63], [5.14, 6.71, 9.62], [9.94, 4.31, 5.99], [9.26, 2.16, 1.55], [1.18, 5.15, 4.4], [6.17, 9.56, 9.01], [4.93, 4.0, 3.81], [8.15, 0.68, 4.46]], "O": [[10.03, 9.81, 2.41], [3.18, 6.68, 1.38], [7.69, 8.68, 8.81], [3.46, 5.0, 6.25], [10.65, 3.14, 1.34], [0.46, 0.8, 6.91], [7.04, 1.35, 5.55], [3.77, 7.08, 8.67], [8.86, 1.27, 2.97], [10.17, 9.24, 10.57], [9.46, 7.8, 4.1], [9.39, 10.51, 5.36], [5.54, 8.37, 10.3], [5.25, 9.25, 2.29], [4.38, 5.67, 3.64], [6.3, 1.6, 1.65], [7.61, 5.87, 4.21], [10.61, 2.57, 8.87], [8.79, 0.88, 0.43], [6.62, 3.26, 3.86], [8.12, 3.54, 1.56], [6.36, 6.09, 8.47], [4.83, 5.37, 10.7], [5.38, 4.11, 2.04], [1.36, 6.89, 10.0], [9.89, 4.8, 10.09], [10.14, 9.28, 7.59], [3.02, 10.5, 6.5], [5.31, 9.5, 7.49], [1.45, 5.14, 8.17], [0.84, 7.89, 1.64], [5.51, 6.26, 5.94], [10.15, 5.35, 4.48], [7.36, 10.21, 3.47], [6.49, 0.39, 9.74], [8.72, 0.62, 8.0], [2.63, 3.95, 10.66], [1.77, 3.97, 3.28], [2.54, 2.14, 1.92], [8.76, 3.2, 5.47], [8.06, 2.94, 9.35], [1.93, 0.9, 9.57], [9.19, 6.01, 2.09], [1.52, 10.33, 1.04], [1.98, 6.65, 4.8], [6.33, 8.08, 4.43], [3.89, 2.73, 4.23], [1.02, 9.42, 5.0], [2.38, 2.69, 7.39], [7.52, 9.2, 1.02], [2.52, 9.14, 9.7], [7.95, 7.12, 6.42], [5.02, 10.22, 4.83], [4.05, 0.06, 0.22], [6.1, 6.91, 1.59], [4.19, 4.36, 8.47], [9.51, 7.0, 8.82], [9.53, 4.67, 7.66], [1.6, 1.42, 4.35], [0.89, 5.33, 1.29], [5.01, 2.74, 10.32], [0.98, 4.2, 5.9], [3.67, 8.17, 5.73], [6.21, 3.81, 6.36], [1.53, 7.81, 7.53]], "Si": [[5.92, 9.46, 3.74], [9.07, 6.32, 3.63], [9.79, 10.71, 7.02], [6.66, 3.09, 2.13], [6.13, 8.43, 1.14], [7.17, 2.94, 5.45], [4.34, 9.64, 6.22], [2.36, 7.77, 8.9], [2.49, 2.43, 3.5], [6.88, 6.85, 5.28], [4.11, 4.0, 10.04], [1.67, 6.7, 0.92], [9.44, 3.64, 8.96], [0.28, 9.33, 1.15], [2.54, 10.56, 10.52], [2.24, 4.25, 7.1]]}}, "density": {"method": "The volume that VASP's r²SCAN+rVV10 gave after the learned potential's quench.", "known_error": "It was 4% from the measured density (root mean square) in 45 oxide glasses and dense films.", "g_per_cm3": 2.78}, "thermal_conductivity": {"method": "Calculated by the harmonic theory of Allen and Feldman, in r²SCAN+rVV10 without spin, by our plane-wave PAW DFT code. That relaxed the cell's atoms again at its volume, to 0.003 eV/Å, and found its force constants by perturbation theory, at 500 eV and Γ. They were interpolated to 4×4×4 wavevectors, with the long-ranged forces of the Born charges. A mode's diffusivity sums its couplings to the others by the heat flux, and we gave that sum's delta function a Gaussian's standard deviation of 1.5 meV, which is four spacings of the lower half of the modes. The modes have Bose–Einstein statistics, and the structure is frozen at every temperature. Anharmonicity, the long free paths of sound waves, any electrons' heat and a film's interfaces are left out.", "known_error": "It usually reads low, and it failed its check on films. For about 55 bulk oxide glasses at room temperature, it gave a median 0.8 of the measured value, and 0.65 to 1.1 for eight in ten. About a quarter of those were measured as diffusivities, which we multiplied by our own heat capacities. For 19 oxide and nitride films the median was 0.8 too, but that range was 0.5 to 1.6, and it predicted the changes between one laboratory's films no better than assuming none. In–Zn and In–Ga–Zn oxides read 0.45 to 0.75, and no oxide of Hf or Zr could be checked. Other temperatures are nearly unchecked, and the cold values can be much lower still, as Si₃N₄'s was at 100 K.", "at_300_k_w_per_m_k": 1.15, "along_x_y_and_z_at_300_k_w_per_m_k": [1.17, 1.14, 1.13], "by_temperature_w_per_m_k": {"100 K": 0.506, "150 K": 0.749, "200 K": 0.924, "250 K": 1.05, "300 K": 1.15, "400 K": 1.27, "500 K": 1.35, "600 K": 1.4}}, "dielectric_response": {"method": "Perturbation theory in r²SCAN+rVV10 by our DFT code, on a shifted 2×2×2 mesh, with the ions' part from the harmonic modes at Γ. One soft mode can dominate that part in a cell.", "known_error": "These weren't themselves checked against measurements. In 356 oxide cells both constants were a median 2% above those of a method in VASP, whose static constant erred by about 25% against measured oxides. That one was 1.6 to 1.8 times too high for five of nine films with much La or Zr, and only 0.4 to 0.6 of the four highest measured constants, those of Nb₂O₅, SrTa₂O₆, LaLuO₃ and a bismuth borate.", "electronic_dielectric_constant": 2.54, "static_dielectric_constant": 6.58, "mean_born_charges_e": {"Al": 2.77, "O": -1.72, "Si": 3.18}}, "run_times": ["r²SCAN+rVV10 relaxation, perturbation theory with a field and Allen–Feldman sums in our DFT code (103 atoms): 361 s on 16 vCPUs (AMD EPYC)."]}